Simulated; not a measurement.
{"formula": "LaTi0.125Ga0.875O3", "space_group": "Pnma", "property": "random alloy", "of": {"alloy": "LaTi1-xGaxO3", "x": 0.875}, "method": {"name": "r²SCAN+U (U = 1.4 eV on Ti) on a special quasirandom cell of 80 atoms, at 0 K and without the entropy of mixing; the gap is HSE06's without spin–orbit coupling, from that cell's highest filled level to its lowest empty one", "program": "The DFT code, and icet 4.0 for the arrangement", "known_error": "In our tests on seven magnetic oxides of Ti or V, HSE06's gap was 0.9 to 2.2 eV wider than the measured one."}, "notes": ["The gap is that of one small arrangement, whose outermost levels may lie on a few atoms, so it can differ in a larger cell.", "In our tests two codes' mixing energies differed by up to 1.3 meV per atom, which here would be 0.06 eV in the interaction parameter.", "HSE06 can hold up the moments of an open d shell, and open a false gap in a compound that is really a metal, or make a real gap far too wide.", "r²SCAN+U can choose the wrong magnetic order for an end member, or give one to a crystal that really has none.", "The cell holds only 2 Ti atoms, so it is a rough stand-in for a random alloy.", "The distances are means over each shared site's 6 nearest atoms."], "caution": "Some of these results are doubtful; see the notes after them.", "structure": {"cell": {"a": 5.507, "b": 7.819, "c": 5.541}, "sites": [["La", "4c", 0.0252, 0.25, 0.4945], [{"Ti": 0.125, "Ga": 0.875}, "4a", 0, 0, 0], ["O", "4c", 0.4916, 0.25, 0.5712], ["O", "8d", 0.2229, 0.5381, 0.7229]], "relaxed_in": "r²SCAN+U", "starting_structure": "one between the relaxed LaTiO3 and LaGaO3, both begun in the structure of LaTiO3, which is a measured one from the Crystallography Open Database"}, "values": {"band_gap_eV": 2.45, "mixing_energy_meV_per_atom": 2.9, "interaction_parameter_eV_per_shared_site": 0.134, "formation_energy_eV_per_atom": -3.117, "net_spin_moment_μB_per_atom": 0.0, "mean_sizes_of_spin_moments_in_atomic_spheres_μB": {"Ti": 0.65}, "density_g_per_cm3": 7.07, "volume_Å3_per_atom": 11.93, "volume_above_vegards_law_percent": 0.1, "mean_nearest_neighbour_distances_Å": {"Ti–O": 2.03, "Ga–O": 1.98}}, "ground_state": {"method": "r²SCAN+U", "program": "dft", "energy_above_hull_meV_per_atom": 12}, "notes_on_the_results": {"notes": ["Among measured and predicted phases the hull is of LaGaO3 (Pnma), La2Ti2O7 (P2_1), La2TiO5 (Pnma) and Ga, and lies 9 meV per atom below the end members in this structure, from which the mixing energy is taken.", "The cell's spins were started in the antiferromagnetic order that was found for LaTiO3, with its ions' orbitals filled as in the end members. No other start was tried, so a lower state may exist, and a real alloy's spins may be disordered. The mixing energy is taken from each end member's own lowest state, which for LaGaO3 has no moments.", "The search for the arrangement kept half of the Ga atoms on the sites of each direction of spin, as a random alloy has them on average.", "A U can give moments to a compound with one d electron that really has none, as it does the metal SrVO₃, and VO₂, whose ions really pair. An end member here has similarly small moments, so the alloy's values may share that doubt.", "The structure is the supercell's average, in LaTiO3's symmetry, and the atoms lie up to 0.07 Å from its sites. A learned potential took the relaxation's first steps, and DFT finished it.", "The formation energy is relative to double hcp La, α-Ga, Ti's fitted energy and O₂'s fitted energy."]}, "run_times": {"this_property": ["r²SCAN+U single point, 11 runs (20 atoms): from 8 s (72 k-points, light settings) to 18 s (90 k-points, spin-polarised, light settings) on 4 vCPUs (AMD EPYC), summing to 2.7 min.", "r²SCAN+U single point, 21 runs (spin-polarised): from 9 s (20 atoms, 72 k-points, light settings) to 18 min (80 atoms, 48 k-points) on 16 vCPUs, summing to 25 min.", "r²SCAN+U search for the lowest filling of the orbitals, 2 runs (20 atoms, 18 k-points, spin-polarised, light settings): 11 to 94 s each on 4 vCPUs (AMD EPYC).", "r²SCAN+U relaxation, 4 runs (spin-polarised): from 22 s (20 atoms, 36 k-points, 8 steps) to 5.8 min (80 atoms, 12 k-points, 6 steps) on 16 vCPUs, summing to 7.6 min.", "r²SCAN+U single point with band energies, 4 runs (spin-polarised): from 21 s (20 atoms, 150 k-points, bands at 43 k-points) to 25 min (80 atoms, 48 k-points, bands at 14 k-points) on 16 vCPUs, summing to 42 min.", "The learned potential PET-MAD, first guess at the structure, which DFT may not use (20 atoms): 12 s on 4 vCPUs (AMD EPYC).", "r²SCAN single point, 3 runs (20 atoms): from 16 s (36 k-points, spin-polarised) to 16 s (150 k-points) on 4 vCPUs (AMD EPYC), summing to 48 s.", "r²SCAN relaxation, 2 runs (20 atoms, 36 k-points): 16 s (5 steps) and 17 s (6 steps) on 4 vCPUs (AMD EPYC).", "r²SCAN single point with band energies, 2 runs (20 atoms, 150 k-points): 7 s (bands at 19 k-points) and 10 s (bands at 71 k-points) on 16 vCPUs (AMD EPYC).", "The learned potential PET-OMat, relaxations of the shaken end members, with the choice of their supercell (80 atoms): 45 s on 4 vCPUs (AMD EPYC).", "icet and the learned potential PET-OMat, search for a special quasirandom structure, and its relaxation to start DFT from, 2 runs (80 atoms): 38 to 41 s each on 4 vCPUs (AMD EPYC).", "r²SCAN+U relaxation, unconverged (80 atoms, 12 k-points, spin-polarised, 6 steps): 7.8 min on 16 vCPUs (Intel Xeon).", "HSE06 single point with band energies (80 atoms, 8 k-points, bands at 2 k-points, spin-polarised): 11 min on 32 vCPUs (Intel Xeon).", "Together these used 28 vCPU-hours.", "Its runs, timed or not, include those on its pure end members."]}}